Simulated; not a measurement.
{"formula": "Zn4SeS3", "space_group": "R3m", "property": "point defect", "of": {"defect": "interstitial H"}, "method": {"name": "DD-RSH-CAM supercell at one k-point, with the atoms held where r²SCAN left them after a search in PBEsol, and corrected for its size", "program": "VASP 6.6.1, with our DFT code for the band gap and the permittivities, and pydefect 0.10.1 for the correction", "known_error": "Hydrogen's levels were 0.13 eV from measured ones on average in eight semiconductors."}, "notes": ["Charges from +1 to −1 were calculated, in a supercell of 56 atoms whose images lie 10.2 Å apart. There, at one mean-value k-point, away from Γ, VASP relaxed twelve defect structures with PBEsol, and then, with r²SCAN, the best at each charge that the defect held. A relaxation stops, often at its first step in the second functional, once it is predicted to gain under 4 meV more in the first or 8 meV in the second, and that gain is counted. One that runs out of steps may have up to 50 meV left. The size correction (after Kumagai and Oba) uses a static permittivity of 8.8.", "VASP then ran DD-RSH-CAM on four of the defect's structures and on the perfect cell, with the atoms held. Those are the states that were stable in r²SCAN or might become so, and the hybrid hasn't tested any other charge. The valence-band top is the perfect cell's highest level, moved by r²SCAN's step from its k-point to the true top, and the gap of 3.3 eV is DD-RSH-CAM's by our DFT code. DD-RSH-CAM's share of exact exchange falls from 100% at short range to 18% at long range, which is the inverse of the crystal's electronic permittivity, and is half way between at 0.4 Å.", "Only its likeliest places were calculated, so a lower one may have been missed. Only the nearest neighbours are listed, so longer bonds may be left out.", "The remaining notes are on the crystal's structure and ground state.", "The gap in r²SCAN is typically 20 to 30% too narrow, by our tests."], "values": {"host_band_gap_eV": 3.34, "stable_charges": [1, -1], "transition_levels": [{"charges": "+1/-1", "above_valence_band_eV": 2.2, "below_conduction_band_eV": 1.14}]}, "structure": {"cell": {"a": 3.859, "c": 37.837}, "sites": [["Zn", "3a", 0, 0, 0], ["Zn", "3a", 0, 0, 0.2445], ["Zn", "3a", 0, 0, 0.4963], ["Zn", "3a", 0, 0, 0.748], ["Se", "3a", 0, 0, 0.3092], ["S", "3a", 0, 0, 0.0615], ["S", "3a", 0, 0, 0.558], ["S", "3a", 0, 0, 0.8097]], "relaxed_in": "r²SCAN", "starting_structure": "a calculated one from the Alexandria database"}, "ground_state": {"method": "r²SCAN", "program": "our DFT code", "energy_above_hull_meV_per_atom": 10, "magnetic_order": "none"}, "notes_on_the_results": {"notes": ["As the Fermi level rises through the gap, the defect's charge goes from +1 to −1. (+1/−1) lies 2.20 eV above the valence-band top and 1.14 eV below the conduction-band bottom. It takes more than one electron at once (negative U), and there the charge 0 lies 0.55 eV higher.", "Counting from the valence-band top, the study from r²SCAN's energies, in HSE06's gap of 2.7 eV, has (+1/−1) at 1.67 eV. That puts (+1/−1) 1.05 eV below HSE06's conduction-band bottom.", "At a charge of +1, it has 1 S at 1.35 Å, and one Zn atom has moved 0.8 Å away from it. At a charge of −1, it has 2 Zn at 1.77 Å."]}, "run_times": {"this_property": ["Our DFT code, r²SCAN DFPT permittivity and Born charges with their ground state (8 atoms, 98 k-points, 392-point k-mesh for the density and further k-points of its own for the field's response): 23 s on 16 vCPUs (AMD EPYC).", "Our DFT code, RPA@r²SCAN dielectric matrix at one q-point with its ground state (8 atoms, 4 k-points, 679 empty bands, 150 eV screening cutoff): 6 s on 16 vCPUs (AMD EPYC).", "Our DFT code, DD-RSH-CAM single point (8 atoms, 100 k-points): 17 min on 16 vCPUs (Intel Xeon).", "Our DFT code, r²SCAN single point (8 atoms, 100 k-points): 6 s on 4 vCPUs (AMD EPYC).", "Our DFT code, HSE06 single point (8 atoms, 100 k-points): 10 min on 16 vCPUs (AMD EPYC).", "Our DFT code, r²SCAN single point with band energies (8 atoms, 128 k-points, bands at 4 k-points): 7 s on 4 vCPUs (Intel Xeon 6975P-C).", "Our DFT code, r²SCAN DFPT Γ-point phonons, permittivity and Born charges with their ground state (8 atoms, 98 k-points, 392-point k-mesh for the density and further k-points of its own for the field's response): 34 s on 16 vCPUs (AMD EPYC).", "pydefect, finite-size charge corrections, 18 runs: 2 to 4 s each on 4 vCPUs, summing to 55 s.", "Its runs, timed or not, include those on the perfect crystal, and the semilocal search for the defect's structures."]}}